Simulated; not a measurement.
{"formula": "K3SbS4", "space_group": "I-43m", "property": "refractive index and optical absorption", "method": {"name": "r²SCAN+rVV10 by independent particles, moved to HSE06's gap, without excitons, local fields, phonons or spin–orbit coupling", "program": "dft", "known_error": "In our tests on 54 crystals with direct gaps over 1.2 eV, it missed the refractive index measured below the gap by 3% on average, while Abbe numbers were about a quarter too high, and absorption near the edge was often only half the measured."}, "notes": ["If p, d or f levels of Sb form a band edge, spin–orbit coupling mixes them, which can brighten a weak or forbidden transition, though not one that parity forbids.", "The onsets share the error of HSE06's gap. In our tests on 150 semiconductors to which it gave 1 to 4 eV, HSE06 missed the measured gap by 0.3 eV on average, and was up to about 1 eV too narrow in ionic ones.", "The remaining notes are on the crystal's structure and ground state.", "A real form can lie above another if it is made at high pressure or temperature. DFT can also misrank two forms, as r²SCAN puts rutile above anatase, and hcp Co above bcc.", "The gap in r²SCAN+rVV10 is typically 20 to 30% too narrow, by our tests."], "structure": {"cell": {"a": 7.654}, "sites": [["K", "6b", 0, 0.5, 0.5], ["Sb", "2a", 0, 0, 0], ["S", "8c", 0.1779, 0.1779, 0.1779]], "relaxed_in": "r²SCAN+rVV10", "starting_structure": "a calculated one from the Materials Project"}, "values": {"refractive_index_at_long_wavelengths": 2.03, "electronic_permittivity": 4.11, "refractive_index_at_589_nm": 2.11, "abbe_number": 15, "onset_of_direct_absorption_at_1_per_μm_eV": 3.65, "onset_above_band_gap_eV": 0.28, "onset_of_direct_absorption_at_10_per_μm_eV": 3.83, "direct_absorption_at_589_nm_per_μm": 0, "efficiency_of_an_ideal_solar_cell_0.5_μm_thick_by_direct_absorption_percent": 0.7}, "ground_state": {"method": "r²SCAN+rVV10", "program": "dft", "energy_above_hull_meV_per_atom": 6, "magnetic_order": "none"}, "notes_on_the_results": {"notes": ["Every transition is moved up by 0.77 eV, which makes the least direct gap 3.44 eV, as in HSE06. The band gap in HSE06 is 3.37 eV, and without phonons nothing is absorbed between the two.", "The transition across r²SCAN+rVV10's least direct gap, at H, is forbidden or nearly so: its Kane energy 2|p|²/m is under 0.01 eV. The first transition at that point whose mean Kane energy is 1 eV or more lies 1.88 eV higher.", "Up to 10 eV, the mean ε₂, smoothed, has peaks of 5.2 at 4.1 eV, 12 at 6.5 eV and 7.1 at 8.5 eV.", "The remaining notes are on the crystal's structure and ground state.", "The crystal lies 6 meV per atom above another structure of this formula, a measured one (COD 8103946) in space group Cmc2_1."]}, "run_times": {"this_property": ["HSE06 single point (8 atoms, 4×4×4 k-mesh): 14 s on 16 vCPUs (AMD EPYC).", "r²SCAN+rVV10 single point with independent-particle optics, 2 runs (8 atoms, 5×5×5 k-mesh): 12 s (1 k-point for the optics, 18 empty bands) and 45 s (41 empty bands) on 4 vCPUs (AMD EPYC).", "Together these used 7.5 vCPU-minutes."]}}